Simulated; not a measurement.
{"formula": "PbTe", "space_group": "Fm-3m", "property": "core-level shift in X-ray photoemission", "of": {"line": "Te 3d", "reference": "NiTe₂, in space group 164"}, "method": {"name": "r²SCAN without spin–orbit coupling, with a core electron taken out of one atom in a supercell of 32 atoms, and the valence electrons relaxed (ΔSCF). Our own script subtracts the reference crystal's result", "program": "VASP 6.6.1, with our DFT code and pydefect 0.10.1 for a charged supercell's images", "known_error": "In our tests on 31 lines of mostly covalent crystals with a gap and no oxygen or halogen, it missed the measured shifts by 0.3 eV on average, usually too high, and by about 0.9 in diamond, AlN and ZnS, while in ionic oxides most shifts were about 1 eV too high."}, "notes": ["The hole leaves the supercell charged. The screening part includes a correction of +0.09 eV for its periodic images, with the electrons' permittivity of 23.5 that our DFT code gives in r²SCAN.", "Counted from the valence band's top, as the known error's measurements of such crystals are too, a shift tells as much of that top as of the atom's charge. Counted from the Fermi level, as most spectra are, the line would lie higher by up to that top's real distance from the conduction band. The top is r²SCAN's, whose error differs between kinds of state, so a small shift between two crystals with unlike tops may be the functional's.", "If the valence band's top is mainly of the p states of Te, spin–orbit coupling would raise it, and the shift with it, by tenths of an eV.", "A positive shift is a higher binding energy than the reference's. The initial-state part is from the level's depth in the ground state, and the screening part is positive where the hole is screened less well than in the reference. Satellites, vibrations and surfaces are left out.", "The level's depth is from the crystal's own cell, and the screening part from two runs of the supercell with the same settings, with the hole and without. There the hole's atom is a species of its own, and the others may have softer PAW files.", "The reference was calculated at its measured structure.", "The remaining notes are on the crystal's structure and ground state.", "The ground state's two gaps alone don't show whether spin–orbit coupling has inverted the bands.", "Without spin–orbit coupling, the gap in r²SCAN+rVV10 of a compound of Pb, Bi or Po can be far wider than the real one, as it is in PbTe and Bi₂Te₃.", "With spin–orbit coupling a gap in r²SCAN+rVV10 is usually too narrow, unless the bands are inverted, so it needn't be nearer the real one than the gap without."], "structure": {"cell": {"a": 6.492}, "sites": [["Pb", "4a", 0, 0, 0], ["Te", "4b", 0.5, 0.5, 0.5]], "relaxed_in": "r²SCAN+rVV10", "starting_structure": "a measured one from the Crystallography Open Database"}, "values": {"binding_energy_from_the_valence_band_top_eV": 571.83, "binding_energy_shift_eV": -0.79, "initial_state_part_eV": -1.29, "screening_part_eV": 0.5, "counted_from": "the valence band's top", "reference_counted_from": "the Fermi level"}, "ground_state": {"method": "r²SCAN+rVV10", "program": "our DFT code", "energy_above_hull_meV_per_atom": 0, "magnetic_order": "none"}, "run_times": {"this_property": ["Our DFT code, r²SCAN DFPT permittivity and Born charges with their ground state (2 atoms, 8×8×8 k-mesh, 13×13×13 k-mesh for the density and further k-points of its own for the field's response): 43 s on 4 vCPUs (AMD EPYC).", "pydefect, image-charge correction: 2 s on 4 vCPUs (AMD EPYC).", "Its runs, timed or not, include those on its reference."]}}